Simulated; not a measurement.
{"formula": "Sc5Sn3P", "space_group": "P6_3/mcm", "property": "magnetic moments under pressure", "method": {"name": "r²SCAN, from cells of slightly less and more volume with the shape and atoms relaxed, at 0 K", "program": "dft", "known_error": "In our tests of r²SCAN on three strongly magnetic metals, the net moment's fall with pressure was within 12% of the measured one in two of them, but three times too small in YFe₂, and in 29 crystals whose d ln m/d ln V was 1 or more, another meta-GGA found no magnetic order in half, and typically differed by a factor of two in the rest."}, "notes": ["The values leave out spin–orbit coupling."], "caution": "Some of these results are doubtful; see the notes after them.", "values": {"log_moment_slope_with_log_volume": null, "hydrostatic_bulk_modulus_GPa": 71.6}, "structure": {"cell": {"a": 8.566, "c": 6.225}, "sites": [["Sc", "4d", "1/3", "2/3", 0], ["Sc", "6g", 0.24, 0, 0.25], ["Sn", "6g", 0.5995, 0, 0.25], ["P", "2b", 0, 0, 0]], "relaxed_in": "r²SCAN", "starting_structure": "a guess, made by putting other elements into another crystal's structure, and relaxing or resizing it with learned potentials"}, "ground_state": {"method": "r²SCAN", "program": "dft", "energy_above_hull_meV_per_atom": 0, "magnetic_order": "antiferromagnetic", "kind_of_order_is_decided_in_this_method": false}, "notes_on_the_results": {"notes": ["With 2% less and more volume (steps of 0.02 in ln V), and the shape and atoms relaxed, in the same magnetic order, the pressure changes by +1.50 and −1.37 GPa, which is a bulk modulus of 71.6 GPa. Each 1% of volume changes a by 0.22% and c by 0.57%.", "The integral of the spin density's size, which is 0.08 μB per atom, changes by +2.14% when squeezed and by −4.01% when stretched. Those make no single slope, as where the spin state changes. The squeezed side alone gives a d ln m/d ln V of −1.07 and the stretched side −2.01, and neither counts as a result.", "The remaining notes are on the crystal's structure and ground state.", "The magnetic order is undecided, since the lowest states are too close to rank with confidence. Only some starts reach its moments, and DFT often gives such a metal moments that the real one lacks, so this one's may not be real."]}, "run_times": {"this_property": ["r²SCAN relaxation in a fixed cell, 7 runs (18 atoms, 288 k-points, spin-polarised): from 48 s (2 steps) to 83 s (3 steps) on 16 vCPUs (AMD EPYC), summing to 7.5 min."]}}